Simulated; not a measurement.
{"formula": "La3InN", "space_group": "Pm-3m", "property": "phonon-limited electrical resistivity", "method": {"name": "Harmonic phonons and their coupling to the electrons by linear response in r²SCAN, without spin–orbit coupling, and then the Boltzmann equation, whose result our own script scales to the converged plasma energy", "program": "dft", "known_error": "In our tests it gave 0.35 to 1.6 times the measured resistivities of 37 compounds, and typically 0.85 times."}, "notes": ["The mesh of phonons stands for a supercell 15 Å wide. The electrons' smearing of 0.4 eV, with which the phonons were calculated, can hide a weak charge-density wave. For the sums over the Fermi surface, the phonons and their coupling were interpolated onto a much denser mesh.", "The wire is a square one along an edge of the cubic cell, whose walls scatter every electron diffusely. Wires in other directions may differ: in our two tests on cubic metals, they gave up to 7% more in NiAl, and about twice as much in ReO₃.", "In our tests on 20 superconductors, λ in r²SCAN was typically 1.5 times the value inferred from experiment."], "caution": "Some of these results are doubtful; see the notes after them.", "structure": {"cell": {"a": 5.118}, "sites": [["La", "3c", 0, 0.5, 0.5], ["In", "1a", 0, 0, 0], ["N", "1b", 0.5, 0.5, 0.5]], "relaxed_in": "r²SCAN+rVV10", "starting_structure": "a measured one from the Crystallography Open Database"}, "values": {"resistivity_300K_microohm_cm": 40, "resistivity_rise_300K_percent_per_K": 0.37, "resistivity_77K_microohm_cm": 6.8, "resistivity_of_8nm_wire_along_best_of_three_axes_300K_microohm_cm": 58, "current_weighted_mean_free_path_300K_nm": 6.8, "drude_lifetime_300K_fs": 13, "electronic_thermal_conductivity_by_wiedemann_franz_300K_W_per_m_K": 18, "plasma_energy_eV": 3.1, "root_mean_square_fermi_speed_1e6_m_per_s": 0.47, "states_of_both_spins_at_fermi_level_per_eV_per_atom": 0.44, "electron_phonon_coupling_lambda": 0.33, "transport_electron_phonon_coupling": 0.34, "phonon_energy_below_which_half_of_the_transport_coupling_lies_meV": 13, "phonon_energy_below_which_half_of_the_resistivity_at_77K_lies_meV": 11}, "ground_state": {"method": "r²SCAN+rVV10", "program": "dft", "energy_above_hull_meV_per_atom": 0, "magnetic_order": "none"}, "notes_on_the_results": {"notes": ["The values aren't for the structure given, but for the one to which it relaxes again in r²SCAN without dispersion forces, where its volume is 1.3% larger.", "In μΩ cm, the resistivity is 1207 times the transport coupling, λ_tr, over the square of the plasma energy in eV, times 0.95 for how fully 300 K excites the phonons, and times 0.97 for the rest: the current favours the states that scatter least, and the bands change within kT of the Fermi level. The rise with temperature and the value at 77 K are by Ziman's formula, which at 77 K lay 10 to 80% above the full Boltzmann equation in our tests.", "The mean free path isn't scaled to the converged plasma energy, and its convergence with the mesh for the Fermi surface wasn't checked. With an eighth of the points on the mesh for the Fermi surface, the resistivity comes out 8% lower, and the wire's differs by 14%. That is usually mostly the coarser mesh's own error, and no error bar. The full mesh's density of states is within 3% of the converged one. The phonons' own mesh wasn't refined. The phonons were calculated directly at none of the wavevectors that would double the primitive cell, so an instability there could be missed."]}, "run_times": {"this_property": ["r²SCAN single point, 2 runs (5 atoms): 5 s (5×5×5 k-mesh) and 8 s (686 k-points) on 4 vCPUs (AMD EPYC).", "r²SCAN relaxation (5 atoms, 250 k-points, 4 steps): 7 s on 4 vCPUs (AMD EPYC).", "r²SCAN DFPT electron–phonon coupling with its ground state, Boltzmann resistivity and Eliashberg equations (5 atoms, 6×6×6 k-mesh, 3×3×3 q-mesh, 16×16×16 fine k- and q-mesh): 22 min on 16 vCPUs (AMD EPYC).", "Together these used 6.0 vCPU-hours."]}}